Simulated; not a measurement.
{"formula": "CaPdF6", "space_group": "R-3", "property": "spin–orbit splittings at the band edges", "method": {"name": "r²SCAN with spin–orbit coupling", "program": "dft", "known_error": "In our tests on 11 semiconductors with no atom heavier than tellurium, r²SCAN's split-off energies were typically 5% under the measured ones (in Carrier and Wei, arXiv:cond-mat/0403409), while its gaps are usually too narrow, and its spin splittings have had only one test against measurement (Sakano et al., arXiv:1205.3005)."}, "notes": ["The bands, and so the gap, were made self-consistent with spin–orbit coupling, with no atom moved.", "The crystal has an inversion, which with time reversal keeps every level twofold, so no band's spins are split.", "Coordinates of k are in the reciprocal axes of the conventional cell.", "The remaining notes are on the crystal's structure and ground state.", "In our tests on compounds of Rh, Ir, Pd, Pt or Au with oxygen or a halogen, the gap in r²SCAN was typically 30 to 50% narrower than HSE06's, which may itself be too wide."], "structure": {"cell": {"a": 5.187, "c": 14.651}, "sites": [["Ca", "3a", 0, 0, 0], ["Pd", "3b", 0, 0, 0.5], ["F", "18f", 0.0375, 0.3656, 0.2433]], "relaxed_in": "r²SCAN", "starting_structure": "a measured one from the Crystallography Open Database"}, "values": {"r²SCAN_gap_without_the_coupling_eV": 2.7, "r²SCAN_gap_with_the_coupling_eV": 2.67, "valence_top_at": "zone-boundary point k = (0.5, 0, 0.5)", "conduction_bottom_at": "zone-boundary point k = (0, 0.5, 1)", "valence_spin_splitting_meV": 0, "valence_spin_splitting_coefficient_α_eV_Å": 0, "conduction_spin_splitting_meV": 0, "conduction_spin_splitting_coefficient_α_eV_Å": 0}, "ground_state": {"method": "r²SCAN", "program": "dft", "energy_above_hull_meV_per_atom": 0, "magnetic_order": "none"}, "notes_on_the_results": {"notes": ["Without the coupling, neither edge is a threefold level that lies clear of the other bands, so no split-off energy is given."]}, "run_times": {"this_property": ["r²SCAN+SOC single point with band energies (8 atoms, 98 k-points, with a search for the band edges): 25 s on 16 vCPUs (AMD EPYC)."]}}